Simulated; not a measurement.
{"material": "6 layers of MoS₂, stacked as AbA BcB CaC AbA CaC AbA", "series": ["6 layers of MoS₂: the stacking changes"], "method": "Plane-wave PAW DFT in VASP, with static nuclei and a dipole correction, for a free-standing stack. It's relaxed in r²SCAN+rVV10 at 380 eV and 12×12 k-points, and again in each of rev-vdW-DF2, optB86b-vdW and LDA, on that method's own lattice. The lattice is the lone layer's. HSE06-D3(BJ) gives single points on the r²SCAN+rVV10 structures, at 350 eV and 6×6 k-points. Levels are generalised Kohn–Sham ones, on the mesh and the lines of symmetry, or for HSE06 on its mesh and at the main method's edges and valleys. Spin–orbit coupling is left out unless it's named, and starts with spin were tried in r²SCAN+rVV10. Each layer's type of structure is assumed, and it may never have been made in that form. The stacking is chosen, and keeps its threefold symmetry. It needn't be the lowest. The FFT grids are set by hand, so that compared runs share them, and VASP warns wherever one is under its accurate size.", "definitions": "A stacking's letters are its planes' sites from the bottom, with capitals for the anions and a space between layers. Two layers are parallel if the sites run the same way from the first plane of each to its second. The binding energy is against the layers alone on the same lattice, per area of one interface, and a spacing is between the facing planes of atoms. The potential's step is the electrostatic potential in the vacuum above less that below, and so is positive where the dipole points up. An electron's vacuum level is that much higher below than above. The polarisation is the dipole per area, which is ε₀ times the step. The moved electrons are those that cross the middle of a gap as the layers are put together.", "known_errors": ["Against measurements, r²SCAN+rVV10's mean absolute error, as a share of their mean, is 16% for the steps of BN's and four dichalcogenides' parallel stacks of 2 to 6 layers (chiefly Wang et al., arXiv:2108.07659, and Cao et al., arXiv:2407.20303; 14 values, mostly too low; 18% in changes between like cases, with 13 of 16 the right way; mark met); 0.3% for hexagonal layers' lattice constants, against their bulk crystals' (11 values, mostly too high; 2.2% in changes between like cases, with 53 of 53 the right way; mark met); 1.6% for the distances between layers' middles, against their bulk crystals' (13 values, mostly too high; 3.4% in changes between like cases, with 67 of 67 the right way; mark met). The marks are our own, and were set beforehand.", "r²SCAN+rVV10's steps are 10% off measured ones in bilayers and 20% in thicker stacks, for BN and dichalcogenides. It puts MoS₂'s above those of WS₂, MoSe₂ and WSe₂, where the one study of all four puts it lowest.", "The LDA has no long-range dispersion. Its binding energies in an early sample of bilayers differ from r²SCAN+rVV10's by 34% (144 cases, mostly below, and 50% at worst).", "Band edges and gaps weren't checked against measurements. These methods' gaps, HSE06's included, are usually under a free layer's quasiparticle gap."], "layers": [{"layer": "MoS₂", "structure": "trigonal prismatic (H)", "r²SCAN+rVV10": {"own_lattice_constant_A": 3.171, "strain_percent": 0.0, "size_of_its_own_step_V": 0.0}}], "each_layer_against_the_one_below": ["parallel", "parallel", "parallel", "parallel", "parallel"], "lattice_constant_A": {"r²SCAN+rVV10": 3.171, "rev-vdW-DF2": 3.163, "optB86b-vdW": 3.161, "LDA": 3.12}, "binding_energy_meV_per_A2": {"r²SCAN+rVV10": 22.18, "LDA": 12.56}, "spacings_from_the_bottom_A": {"r²SCAN+rVV10": [3.103, 3.094, 3.093, 3.096, 3.105], "rev-vdW-DF2": [3.016, 3.015, 3.015, 3.016, 3.018], "optB86b-vdW": [3.037, 3.035, 3.035, 3.036, 3.038], "LDA": [2.888, 2.897, 2.899, 2.899, 2.89]}, "potential's_step_mV": {"r²SCAN+rVV10": -167.1, "rev-vdW-DF2": -189.9, "optB86b-vdW": -178.1, "LDA": -251.1, "HSE06-D3(BJ)": -153.0}, "methods_agree_on_its_sign": "yes", "polarisation_pC_per_m": {"r²SCAN+rVV10": -1.48, "rev-vdW-DF2": -1.681, "optB86b-vdW": -1.577, "LDA": -2.223, "HSE06-D3(BJ)": -1.355}, "rise_of_the_mean_potential_at_the_atoms_from_each_layer_to_the_next_mV": {"r²SCAN+rVV10": [-46.8, -56.0, -55.1, 53.6, -61.4], "rev-vdW-DF2": [-53.1, -63.2, -61.7, 60.3, -70.3], "rev-vdW-DF2 with spin–orbit coupling": [-53.0, -63.2, -61.6, 60.1, -70.2], "optB86b-vdW": [-50.3, -59.3, -57.9, 56.5, -65.3], "LDA": [-69.0, -83.1, -80.1, 78.9, -95.1], "HSE06": [-43.3, -51.4, -50.7, 49.4, -55.9]}, "electrons_moved_up_across_each_gap_1e12_per_cm2": {"r²SCAN+rVV10": [1.67, 1.76, 1.78, -1.79, 1.84]}, "gap_eV": {"r²SCAN+rVV10": 0.992, "rev-vdW-DF2": 0.887, "rev-vdW-DF2 with spin–orbit coupling": 0.858, "optB86b-vdW": 0.924, "LDA": 0.733, "HSE06": 1.409}, "valence_and_conduction_edges_against_the_vacuum_above_eV": {"r²SCAN+rVV10": [-5.542, -4.55], "rev-vdW-DF2": [-5.555, -4.668], "rev-vdW-DF2 with spin–orbit coupling": [-5.552, -4.694], "optB86b-vdW": [-5.527, -4.603], "LDA": [-5.458, -4.725], "HSE06": [-5.776, -4.367]}, "their_places": {"r²SCAN+rVV10": ["Γ, with 1%, 7%, 24%, 40%, 24% and 5% on the layers from the bottom", "K, with 100%, 0%, 0%, 0%, 0% and 0% on the layers from the bottom"], "rev-vdW-DF2 with spin–orbit coupling": ["Γ, with 0%, 6%, 23%, 40%, 25% and 6% on the layers from the bottom", "0.56 of the way from Γ to K, with 27%, 37%, 22%, 8%, 4% and 1% on the layers from the bottom"], "HSE06": ["Γ, with 1%, 7%, 25%, 39%, 23% and 5% on the layers from the bottom", "K, with 100%, 0%, 0%, 0%, 0% and 0% on the layers from the bottom"]}, "r²SCAN+rVV10_structure": {"cell_A": [[2.7463, -1.5856, 0.0], [2.7463, 1.5856, 0.0], [0.0, 0.0, 49.0]], "fractional_positions": {"S": "0.0000 0.0000 0.1511; 0.0000 0.0000 0.2147; 0.3333 0.3333 0.2781; 0.3333 0.3333 0.3417; 0.6667 0.6667 0.4048; 0.6667 0.6667 0.4684; 0.0000 0.0000 0.5316; 0.0000 0.0000 0.5952; 0.6667 0.6667 0.6583; 0.6667 0.6667 0.7219; 0.0000 0.0000 0.7853; 0.0000 0.0000 0.8489", "Mo": "0.3333 0.3333 0.1829; 0.6667 0.6667 0.3098; 0.0000 0.0000 0.4366; 0.3333 0.3333 0.5634; 0.0000 0.0000 0.6901; 0.3333 0.3333 0.8171"}}, "run_times": ["r²SCAN+rVV10 relaxation in VASP, 3 runs (3 atoms): 91 to 181 s each on 8 vCPUs (AMD EPYC).", "r²SCAN+rVV10 relaxation in VASP (18 atoms): 1,028 s on 16 vCPUs (AMD EPYC).", "r²SCAN+rVV10 single point and bands in VASP (18 atoms): 489 s on 32 vCPUs (AMD EPYC).", "rev-vdW-DF2 relaxation in VASP, 2 runs (3 atoms): 71 to 110 s each on 8 vCPUs (AMD EPYC).", "rev-vdW-DF2 relaxation in VASP (18 atoms): 715 s on 16 vCPUs (AMD EPYC).", "rev-vdW-DF2 single point and bands in VASP (18 atoms): 164 s on 32 vCPUs (Intel Xeon).", "rev-vdW-DF2 single point and bands with spin–orbit coupling in VASP (18 atoms): 1,433 s on 32 vCPUs (AMD EPYC).", "optB86b-vdW relaxation in VASP, 2 runs (3 atoms): 59 to 67 s each on 8 vCPUs (AMD EPYC).", "optB86b-vdW relaxation in VASP (18 atoms): 593 s on 16 vCPUs (AMD EPYC).", "optB86b-vdW single point and bands in VASP (18 atoms): 228 s on 32 vCPUs (AMD EPYC).", "LDA relaxation in VASP, 2 runs (3 atoms): 29 to 36 s each on 8 vCPUs (AMD EPYC, Intel Xeon).", "LDA relaxation in VASP (18 atoms): 846 s on 16 vCPUs (AMD EPYC).", "LDA single point and bands in VASP (18 atoms): 189 s on 32 vCPUs (AMD EPYC).", "r²SCAN+rVV10 single points with spin in VASP (18 atoms): 1,630 s on 16 vCPUs (AMD EPYC).", "r²SCAN+rVV10 single points of the layers, together and alone, in VASP (18 atoms): 976 s on 16 vCPUs (Intel Xeon).", "HSE06-D3(BJ) single point in VASP (18 atoms): 1,998 s on 32 vCPUs (AMD EPYC)."]}